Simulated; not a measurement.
{"material": "amorphous Ga₀.₆Zr₀.₄O₁.₄₆N₀.₁₆ on monolayer WSe₂", "family": "amorphous insulators on monolayer channels", "design": {"channel": "WSe2", "host": "Ga", "guest": "Zr", "share": 0.4, "nitrogen": 0.1}, "what": "one cell of amorphous Ga₀.₆Zr₀.₄O₁.₄₆N₀.₁₆", "formula": "Ga27Zr18N7O66", "method": "Quenched from the melt with the learned potential PET-MAD, which also gave the vibrations, and relaxed with its cell in r²SCAN (our DFT code). The gap with vibrations is from one snapshot, so its difference from the gap at rest is noisy. A gap is at Γ. It passes over one filled level for every 20 anions, and up to as many empty ones that are spread over fewer than ten atoms. The optical permittivity is from r²SCAN in VASP.", "check_against_measurements": {"summary": "This method failed its check, against 20 barriers for holes by photoemission on MoS₂ and WS₂ of one or more layers. A change of insulator was 1.31 eV off (root mean square), where 0.5 was allowed and predicting no change gives 1.28. The values were 1.0 eV off, and the worst, one each of TiO₂ and ZnO, 2.5 eV. Three changes of channel on silica were 0.95 eV off, against 0.57. Six conduction edges by internal photoemission were from 0.4 eV too low to 1.4 eV too high. These figures are from before hydrogen was tethered to the anions in the melt. The channel's gap, which the barrier for electrons subtracts, is unchecked, as are the density, the permittivity and the bonds.", "properties": {}}, "caveats": ["By our own rule, a cell is partly crystallised if its cations' strongest Bragg peak is over half a perfect crystal's. Glassy ones have 0.15 to 0.4 of it, and some lie between.", "The hybrid's gaps of these glasses can miss those of real films by about 2 eV either way. Silica's is 9.9 eV against a measured 8.9 (Afanas'ev and Stesmans, 2000)."], "quench_ps": 15.0, "partly_crystallised": false, "density_g_cm3": 5.187, "optical_permittivity_zz": 4.153, "gap_ev": {"r2scan": 3.308, "hse06": 4.307, "dielectric_dependent_pbe0": 4.965, "dielectric_dependent_pbe0_with_vibrations": 4.825}, "cations": {"Ga": {"anions_around": 4.333, "median_bond_angstrom": 1.886}, "Zr": {"anions_around": 6.5, "median_bond_angstrom": 2.155}}, "largest_force_left_ev_angstrom": 0.027, "structure_from_learned_potential": {"lattice_angstrom": [[11.472, 0.0, 0.0], [0.0, 11.472, 0.0], [0.0, 0.0, 11.472]], "sites_fractional": [["O", 0.3849, 0.221, 0.1284], ["Ga", 0.2048, 0.5985, 0.6454], ["O", 0.3233, 0.1174, 0.4577], ["O", 0.0809, 0.4367, 0.2407], ["Ga", 0.736, 0.975, 0.7872], ["O", 0.7061, 0.3543, 0.9692], ["Ga", 0.8767, 0.1491, 0.968], ["O", 0.517, 0.2547, 0.3804], ["O", 0.0974, 0.295, 0.8254], ["Ga", 0.9659, 0.4802, 0.5956], ["O", 0.0325, 0.7775, 0.9317], ["O", 0.8659, 0.2533, 0.8405], ["N", 0.6207, 0.591, 0.2461], ["O", 0.8086, 0.4456, 0.1651], ["O", 0.242, 0.7274, 0.5577], ["O", 0.2007, 0.888, 0.8248], ["O", 0.3184, 0.4923, 0.598], ["O", 0.9793, 0.9898, 0.2485], ["Ga", 0.794, 0.0381, 0.543], ["Ga", 0.2368, 0.4572, 0.289], ["O", 0.7189, 0.2079, 0.2495], ["O", 0.8425, 0.8992, 0.8872], ["O", 0.8312, 0.8196, 0.1177], ["O", 0.3356, 0.4789, 0.1668], ["O", 0.342, 0.4502, 0.8389], ["Ga", 0.4726, 0.8696, 0.8541], ["Zr", 0.7061, 0.3476, 0.6261], ["O", 0.5404, 0.3792, 0.1517], ["Ga", 0.2836, 0.8279, 0.6812], ["Ga", 0.1141, 0.9112, 0.2275], ["O", 0.0797, 0.1971, 0.5444], ["Zr", 0.9667, 0.4194, 0.1113], ["O", 0.0154, 0.8205, 0.6727], ["Ga", 0.5527, 0.7428, 0.3193], ["Zr", 0.8541, 0.8432, 0.3125], ["O", 0.1998, 0.616, 0.3213], ["O", 0.2196, 0.9455, 0.5785], ["Ga", 0.2188, 0.1135, 0.583], ["O", 0.4064, 0.0166, 0.8778], ["Zr", 0.1241, 0.4688, 0.8688], ["O", 0.01, 0.4469, 0.4444], ["O", 0.2772, 0.6796, 0.7751], ["O", 0.4183, 0.6976, 0.2455], ["Zr", 0.6582, 0.4968, 0.0835], ["O", 0.2, 0.8165, 0.1231], ["Zr", 0.7165, 0.5826, 0.409], ["O", 0.7202, 0.093, 0.9042], ["Ga", 0.8333, 0.4075, 0.8751], ["N", 0.5564, 0.6536, 0.4808], ["Ga", 0.3702, 0.9786, 0.3895], ["Ga", 0.272, 0.7478, 0.2617], ["O", 0.4835, 0.0461, 0.2929], ["O", 0.983, 0.2446, 0.0594], ["O", 0.4407, 0.8664, 0.6932], ["N", 0.077, 0.5237, 0.7039], ["Zr", 0.9012, 0.6923, 0.0168], ["Ga", 0.3859, 0.378, 0.7053], ["O", 0.7507, 0.7402, 0.7093], ["O", 0.8317, 0.5693, 0.5586], ["O", 0.9284, 0.2369, 0.3334], ["O", 0.5143, 0.3976, 0.5962], ["O", 0.6244, 0.8883, 0.8927], ["Ga", 0.4543, 0.539, 0.5245], ["Zr", 0.3788, 0.2929, 0.4661], ["O", 0.7138, 0.4082, 0.4426], ["N", 0.9564, 0.4913, 0.9423], ["O", 0.154, 0.096, 0.7307], ["Zr", 0.9911, 0.201, 0.7171], ["O", 0.7378, 0.7747, 0.4706], ["O", 0.0082, 0.0823, 0.8938], ["Ga", 0.2496, 0.0412, 0.844], ["Ga", 0.6151, 0.9733, 0.3505], ["Ga", 0.6852, 0.62, 0.8022], ["N", 0.5382, 0.6535, 0.7436], ["O", 0.2022, 0.3576, 0.0112], ["O", 0.8977, 0.3378, 0.6373], ["O", 0.2367, 0.1091, 0.9864], ["O", 0.8879, 0.0454, 0.6871], ["O", 0.027, 0.6713, 0.496], ["Ga", 0.468, 0.5281, 0.2457], ["Zr", 0.3824, 0.3829, 0.0226], ["O", 0.6481, 0.8562, 0.2385], ["Ga", 0.4247, 0.6109, 0.8544], ["Zr", 0.7017, 0.9459, 0.0465], ["O", 0.9364, 0.8859, 0.4782], ["O", 0.0364, 0.7853, 0.3049], ["O", 0.9828, 0.6132, 0.1425], ["Zr", 0.8778, 0.7415, 0.5829], ["O", 0.3986, 0.7599, 0.9442], ["N", 0.773, 0.0077, 0.3767], ["O", 0.3317, 0.2452, 0.6367], ["O", 0.4761, 0.2507, 0.9246], ["O", 0.6317, 0.2414, 0.7298], ["O", 0.5641, 0.063, 0.0793], ["O", 0.6825, 0.9541, 0.6365], ["Ga", 0.1212, 0.2203, 0.9728], ["Ga", 0.6325, 0.2343, 0.8864], ["Ga", 0.8603, 0.1038, 0.2543], ["Zr", 0.1101, 0.8321, 0.4828], ["O", 0.8506, 0.6592, 0.3246], ["O", 0.7396, 0.62, 0.9597], ["O", 0.4002, 0.4674, 0.3828], ["O", 0.1981, 0.5882, 0.9782], ["N", 0.2381, 0.8916, 0.3421], ["O", 0.2199, 0.3226, 0.3801], ["O", 0.7419, 0.4725, 0.7588], ["Ga", 0.4192, 0.1167, 0.0067], ["Ga", 0.0596, 0.2955, 0.4154], ["O", 0.4973, 0.5257, 0.9829], ["O", 0.7503, 0.1967, 0.5264], ["Ga", 0.7735, 0.2734, 0.3845], ["Zr", 0.0016, 0.9169, 0.8145], ["Zr", 0.5407, 0.205, 0.217], ["Zr", 0.02, 0.5967, 0.3263], ["Zr", 0.5888, 0.7823, 0.6121], ["Zr", 0.2164, 0.7507, 0.956], ["O", 0.5062, 0.8801, 0.4386], ["O", 0.8198, 0.0666, 0.0977]]}, "structure_after_r2scan": {"lattice_angstrom": [[11.33, 0.0, -0.145], [0.0, 11.559, 0.296], [-0.145, 0.296, 11.447]], "sites_fractional": [["O", 0.382, 0.2247, 0.13], ["Ga", 0.2029, 0.6014, 0.6404], ["O", 0.3199, 0.1244, 0.4607], ["O", 0.0846, 0.4494, 0.2379], ["Ga", 0.7299, 0.9627, 0.7974], ["O", 0.7039, 0.346, 0.9681], ["Ga", 0.8788, 0.1426, 0.9723], ["O", 0.5168, 0.2568, 0.3842], ["O", 0.1015, 0.2909, 0.8249], ["Ga", 0.966, 0.4774, 0.5903], ["O", 0.037, 0.7769, 0.9305], ["O", 0.8629, 0.2459, 0.8392], ["N", 0.6267, 0.5857, 0.2372], ["O", 0.8132, 0.4368, 0.161], ["O", 0.2516, 0.7326, 0.5575], ["O", 0.2078, 0.8857, 0.8281], ["O", 0.3181, 0.4978, 0.5964], ["O", 0.9811, 0.9975, 0.2511], ["Ga", 0.7955, 0.0396, 0.5466], ["Ga", 0.2419, 0.4688, 0.2911], ["O", 0.7177, 0.2121, 0.2521], ["O", 0.8513, 0.8805, 0.8723], ["O", 0.8231, 0.8274, 0.1174], ["O", 0.3371, 0.4794, 0.165], ["O", 0.3359, 0.4465, 0.8377], ["Ga", 0.4703, 0.8733, 0.8629], ["Zr", 0.7013, 0.3381, 0.6261], ["O", 0.5412, 0.3805, 0.1549], ["Ga", 0.2855, 0.8279, 0.685], ["Ga", 0.1144, 0.9176, 0.2216], ["O", 0.0797, 0.2057, 0.5485], ["Zr", 0.9719, 0.4179, 0.1072], ["O", 0.0245, 0.8138, 0.6743], ["Ga", 0.5605, 0.7284, 0.2921], ["Zr", 0.8545, 0.8488, 0.3159], ["O", 0.2023, 0.6247, 0.3194], ["O", 0.222, 0.9481, 0.5765], ["Ga", 0.2171, 0.1157, 0.586], ["O", 0.4093, 0.0191, 0.8848], ["Zr", 0.1249, 0.467, 0.8661], ["O", 0.0025, 0.452, 0.4373], ["O", 0.2707, 0.6768, 0.7763], ["O", 0.4183, 0.7009, 0.2275], ["Zr", 0.6633, 0.4906, 0.0758], ["O", 0.1997, 0.8241, 0.12], ["Zr", 0.7201, 0.5846, 0.4121], ["O", 0.7183, 0.0824, 0.9071], ["Ga", 0.833, 0.3977, 0.8725], ["N", 0.5579, 0.6605, 0.4663], ["Ga", 0.3673, 0.9849, 0.404], ["Ga", 0.2786, 0.7578, 0.2614], ["O", 0.481, 0.0478, 0.3007], ["O", 0.9828, 0.2407, 0.0628], ["O", 0.4451, 0.865, 0.7029], ["N", 0.0774, 0.5206, 0.6983], ["Zr", 0.8883, 0.7135, 0.0078], ["Ga", 0.3799, 0.3783, 0.7066], ["O", 0.7498, 0.7318, 0.7043], ["O", 0.8324, 0.5705, 0.56], ["O", 0.9292, 0.2412, 0.3354], ["O", 0.5127, 0.3965, 0.5977], ["O", 0.6245, 0.8823, 0.9094], ["Ga", 0.4585, 0.5465, 0.5289], ["Zr", 0.3814, 0.2962, 0.471], ["O", 0.7135, 0.4099, 0.4427], ["N", 0.9578, 0.4798, 0.9351], ["O", 0.1499, 0.0878, 0.7329], ["Zr", 0.9913, 0.2015, 0.7178], ["O", 0.7439, 0.7786, 0.4695], ["O", 0.0082, 0.0754, 0.9015], ["Ga", 0.2501, 0.038, 0.8508], ["Ga", 0.6123, 0.9693, 0.364], ["Ga", 0.6806, 0.6079, 0.7902], ["N", 0.53, 0.6391, 0.7232], ["O", 0.198, 0.3534, 0.0161], ["O", 0.8958, 0.3368, 0.6349], ["O", 0.2378, 0.1051, 0.9906], ["O", 0.902, 0.0436, 0.6816], ["O", 0.0326, 0.6715, 0.4935], ["Ga", 0.4765, 0.5157, 0.2431], ["Zr", 0.379, 0.3849, 0.0239], ["O", 0.6424, 0.8631, 0.2441], ["Ga", 0.4223, 0.6111, 0.8457], ["Zr", 0.688, 0.9537, 0.0619], ["O", 0.9434, 0.8838, 0.4775], ["O", 0.0354, 0.7903, 0.2987], ["O", 0.9698, 0.6202, 0.1327], ["Zr", 0.8851, 0.7397, 0.5854], ["O", 0.4005, 0.7519, 0.942], ["N", 0.7737, 0.0082, 0.381], ["O", 0.3294, 0.2456, 0.6409], ["O", 0.4723, 0.2528, 0.9254], ["O", 0.6265, 0.229, 0.7301], ["O", 0.5564, 0.0676, 0.0877], ["O", 0.6869, 0.9512, 0.6427], ["Ga", 0.1201, 0.2172, 0.9766], ["Ga", 0.6286, 0.2277, 0.8874], ["Ga", 0.8597, 0.1102, 0.2595], ["Zr", 0.1165, 0.8324, 0.4771], ["O", 0.8488, 0.6658, 0.3228], ["O", 0.7383, 0.6165, 0.95], ["O", 0.404, 0.4713, 0.3845], ["O", 0.1981, 0.5804, 0.9803], ["N", 0.2416, 0.8965, 0.3393], ["O", 0.2203, 0.3323, 0.3846], ["O", 0.7357, 0.4617, 0.7537], ["Ga", 0.4123, 0.1213, 0.0116], ["Ga", 0.0601, 0.3041, 0.415], ["O", 0.4985, 0.5231, 0.9751], ["O", 0.7495, 0.1957, 0.526], ["Ga", 0.7739, 0.2795, 0.3838], ["Zr", 0.01, 0.9192, 0.8045], ["Zr", 0.5376, 0.2048, 0.2246], ["Zr", 0.0197, 0.6035, 0.3164], ["Zr", 0.5868, 0.7856, 0.6043], ["Zr", 0.2165, 0.7431, 0.9622], ["O", 0.5048, 0.8988, 0.4684], ["O", 0.8124, 0.0699, 0.1052]]}, "run_times": ["r²SCAN and HSE06 on the channel in our DFT code, 2 runs (3 to 12 atoms): 24 to 45 s each on 16 vCPUs (AMD EPYC, Intel Xeon).", "melt, quench and vibrations of the glass with PET-MAD, 6 runs (118 atoms): 2,119 to 3,354 s each on 4 vCPUs (AMD EPYC).", "r²SCAN relaxation of the glass in our DFT code, 6 runs (118 atoms): 194 to 654 s each on 16 vCPUs (AMD EPYC).", "levels of the glass in our DFT code, once with HSE06 and twice with dielectric-dependent PBE0, 6 runs (118 atoms): 356 to 758 s each on 16 vCPUs (AMD EPYC, Intel Xeon).", "melt and quench of the film with PET-MAD, 16 runs (143 atoms): 2,160 to 3,757 s each on 4 vCPUs (AMD EPYC).", "relaxation of the sheet on the film with PET-MAD and D3, 16 runs (179 atoms): 588 to 1,234 s each on 4 vCPUs (AMD EPYC).", "r²SCAN+rVV10 relaxation of the stack in our DFT code, 16 runs (179 atoms): 93 to 148 s each on 16 vCPUs (AMD EPYC, Intel Xeon)."]}